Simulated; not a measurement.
{"formula": "Cs2PtTe2", "space_group": "Immm", "property": "relaxed structure and formation energy", "method": {"name": "r²SCAN+rVV10", "program": "our DFT code"}, "notes": ["A learned potential took the relaxation's first steps, and DFT finished it. No distortion of lower symmetry was looked for, except any that an order of spins or orbitals brings, so the crystal may be unstable against one.", "The values with spin–orbit coupling rest on a further run, with no atom moved. All the others leave it out. In our tests on six compounds, our DFT code and VASP differed by 0.01 eV per atom on average in the coupling's effect on the formation energy.", "The hull is built from a list of measured and predicted phases of these elements, in the same method. Most of those were relaxed by a learned potential and then loosely by DFT, which in a few left the potential's cell as it was.", "In our tests the cohesive energies of 22 transition metals missed by 0.4 eV per atom on average, and a compound carries its elements' errors in proportion.", "The formation energy is relative to bcc Cs, fcc Pt and trigonal Te.", "Our list of phases has no other structure of this formula, so none was compared.", "Without spin–orbit coupling, a narrow gap in r²SCAN+rVV10 of a compound of Sb, Te, Hg or Tl can be too wide as well as too narrow."], "structure": {"cell": {"a": 4.032, "b": 8.308, "c": 11.183}, "sites": [["Cs", "4i", 0, 0, 0.3001], ["Pt", "2b", 0, 0.5, 0.5], ["Te", "4g", 0, 0.2083, 0]], "relaxed_in": "r²SCAN+rVV10", "before_relaxation": {"source": "a calculated one, made by putting other elements into a structure from the Materials Project or the Crystallography Open Database and relaxing it with the learned potential PET-OMat", "space_group": "Immm", "cell": {"a": 4.102, "b": 8.499, "c": 11.361}, "sites": [["Cs", "4i", 0, 0, 0.3008], ["Pt", "2b", 0, 0.5, 0.5], ["Te", "4g", 0, 0.2035, 0]]}}, "values": {"formation_energy_eV_per_atom": -0.983, "energy_above_hull_meV_per_atom": 0, "cohesive_energy_eV_per_atom": 3.52, "band_gap_eV": 1.14, "gap_is_direct": false, "least_direct_gap_eV": 1.71, "density_g_per_cm3": 6.35, "volume_Å3_per_atom": 37.46, "magnetic_order": "none", "formation_energy_with_spin_orbit_eV_per_atom": -0.96, "band_gap_with_spin_orbit_eV": 1.11, "least_direct_gap_with_spin_orbit_eV": 1.66, "dimensions_of_bonding": 3, "is_polar": false, "nearest_neighbours_Å": {"Pt–Te": 2.66, "Cs–Te": 3.78}, "neighbours": {"Cs": "6 Te (2 at 3.78 and 4 at 3.86 Å)", "Pt": "4 Te at 2.66 Å [PtTe₄ square, angles 81 to 99°]", "Te": "2 Pt at 2.66 Å (99° apart) and 6 Cs (2 at 3.78 and 4 at 3.86 Å)"}, "shortest_distances_of_other_pairs_Å": {"Cs–Pt": 3.92}, "lowest_mixture_of_other_formulas": [{"formula": "Cs2Pt3Te4", "space_group": "Fmmm", "share_of_atoms": 0.6, "formation_energy_eV_per_atom": -0.72, "structure_is_by_analogy": true}, {"formula": "Cs2Te", "space_group": "Pnma", "share_of_atoms": 0.4, "formation_energy_eV_per_atom": -1.257, "structure_is_from": "the Materials Project"}], "energy_above_that_mixture_meV_per_atom": -49}, "notes_on_the_results": {"notes": ["Through its 4 Te, Pt shares edges with 2 Pt. That count leaves out Cs.", "The relaxed crystal is itself among the listed phases, one built by analogy with a form of Rb₂PtTe₂.", "No moments survive from a start with parallel spins.", "The band gap is indirect, from Γ to a point near k = (0.26, 0.55, 0.01). The least direct gap lies at the zone-boundary point k = (0.5, 0.5, 0.5). Here k is in the reciprocal axes of the conventional cell."], "on_the_method": {"known_error": "On compounds with a large volume per atom in our tests, it missed measured formation enthalpies by 0.06 eV per atom and volumes by 1.7% on average. Its competing phases and elements may have used any of our builds. Put on one zero, their energies agreed within 0.13 meV per atom in nine of ten, but about one magnetic run in fifty ended in another state."}}, "run_times": {"relaxation_and_ground_state": ["Our DFT code, r²SCAN+rVV10 single point, 2 runs (5 atoms): 5 s (48 k-points, spin-polarised) and 6 s (45 k-points) on 4 vCPUs (Intel Xeon).", "Our DFT code, r²SCAN+rVV10 relaxation, 2 runs (5 atoms): 6 s (48 k-points, 6 steps) and 21 s (288 k-points, 4 steps) on 4 vCPUs.", "Our DFT code, r²SCAN+rVV10 single point with band energies, 3 runs (5 atoms, 48 k-points): from 12 s (bands at 48 k-points) to 14 s (bands at 30 k-points) on 4 vCPUs, summing to 40 s.", "Our DFT code, r²SCAN+rVV10+SOC single point with band energies (5 atoms, 45 k-points, bands at 11 k-points): 7 s on 4 vCPUs (AMD EPYC 9R45).", "Together these used 5.7 vCPU-minutes."]}}